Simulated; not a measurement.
{"property": "adsorption energy", "adsorbate": "Ru(C6H6)(chd)", "adsorbate_name": "(benzene)(1,3-cyclohexadiene)ruthenium", "adsorbate_formula": "C12H14Ru", "surface": "TiN(111), with a full layer of NH in the places of the next N", "series": ["Adsorption of compounds of Ru on TiN(111), with a full layer of NH in the places of the next N, changing the ligands", "Adsorption of Ru(C6H6)(chd) on TiN(111), changing how the surface is ended"], "definition": "The energy of the slab with one adsorbate, less those of the relaxed clean slab and the free adsorbate, so that a negative one means binding. It has no zero-point, thermal or spin–orbit term.", "method": "Plane-wave PAW DFT, with a dipole correction and Gaussian smearing of 0.2 eV, extrapolated to none. r²SCAN+rVV10 relaxed the slabs at a cutoff of 570 eV with a shifted 2×2 mesh, and their energies are single points with a shifted 3×3 mesh. rev-vdW-DF2 and vdW-DF2 each relaxed the lowest structure and its references again, with no search of its own (so a looser form may be lower in it) and with the slab scaled to its own lattice, at 510 eV (570 for vdW-DF2). The free adsorbate is in a box, at Γ with 0.01 eV of smearing, relaxed from a conformer that the learned potential OrbMol chose. The DFT code's cutoffs are the middle of a smooth edge, and its single points have its search for lower electronic states. The slab's runs have no spin, and that with the adsorbate was tested for a magnetic state.", "slab": "The slab was cut from the bulk crystal, with 7 atomic layers, of which 4 are Ti. The lowest 3 are held at the bulk's places. A held layer of O covers its back. Its cell has 48 Ti, 48 N, 12 H and 12 O, and one adsorbate on one side, which is 1.08 per nm².", "search": "The learned potential PET-MAD with D3 and another learned potential proposed poses from 240 starts and 48 further moves. DFT took a few steps in 14 trials, and went on to relax 4. The search was for the whole molecule, and didn't look for its reactions, whose products may lie much lower. A further search with PET-MAD, from 80 more starts, let the molecule's ligands slip on its metal, and DFT's trials include its best whole poses. Starts were put in contact, so a barrier may lie between the gas and a structure here.", "known_errors": "This sort of face wasn't checked against measurements. On others r²SCAN+rVV10 mostly bound small adsorbates too strongly, with mean errors of 23% for atoms, radicals and CO on bare metals, 31% for other molecules there and 41% on bare conducting compounds. Against the RPA on its own structures, on Cu, Ru, Mo and TiN, r²SCAN+rVV10 bound molecules more strongly by 0.42 eV on average (44%, in 38 cases), and atoms and radicals by 0.45 eV (12%, in 17). rev-vdW-DF2 did so by 21% and 13%. In 70 random cases, two searches that were at least as thorough as this one differed by over 0.05 eV in five (by up to 1.2 eV, or about 50%), and in a sixth only one of them found a minimum with the molecule whole. So a lower structure is missed in a few per cent or more. In 25 cases, 1.3 to 2 times the area moved the energy by 0.02 eV on average (1%), and 0.19 at most. On ten metallic faces two more held layers moved CO's and O's energies by 0.06 eV on average (2%), and by 0.13 at most.", "notes": ["The full, ordered layer is an idealised ending."], "adsorption_energy_eV": {"r²SCAN+rVV10": -0.7, "rev-vdW-DF2": -0.59, "vdW-DF2": -0.6}, "agreement": "The 3 functionals agree on the sign. They span 0.11 eV, or 16% of r²SCAN+rVV10's value.", "log10_of_the_desorption_rate_per_s": {"about": "Only an estimate, which takes the binding energy for the barrier. Its prefactor of 1e16 per second is assumed, and could be off by two or three powers of ten. Each 0.1 eV of error in the energy is about another, and r²SCAN+rVV10 mostly binds too strongly, so the true rate is probably higher, and may lie outside the range. A reaction may come first.", "150 °C": {"r²SCAN+rVV10": 8, "range_over_the_functionals": [8, 9]}, "300 °C": {"r²SCAN+rVV10": 10, "range_over_the_functionals": [10, 11]}}, "in_r²SCAN+rVV10": {"geometry": {"about": "A bond here is a distance within 0.4 Å of the sum of two covalent radii, or 0.3 Å with H.", "binding": "No atom of it is within bonding distance of the surface, and it has no ordinary hydrogen bond.", "pair_that_comes_nearest_to_a_bond_ang": {"adsorbate H to surface Ti": 3.2}, "height_of_its_lowest_C_over_the_outermost_N_ang": 3.06, "its_most_changed_bonds_free_and_adsorbed_ang": {"Ru–C": [[2.24, 2.253], [2.211, 2.219], [2.213, 2.219], [2.242, 2.24]]}, "largest_move_in_the_slab_but_for_H_ang": {"Ti": 0.02}, "shortest_distance_to_its_periodic_images_ang": 4.35}, "parts_of_the_energy_eV": {"straining_the_slab": 0.03, "straining_the_adsorbate": 0.0, "between_its_periodic_images_without_the_slab": -0.04, "joining_the_two_in_those_shapes": -0.69}, "rVV10's_term_within_the_whole_eV": -0.55, "bader_charges_e": {"net_on_the_adsorbate's_atoms": -0.01}, "dipole_of_the_free_adsorbate_debye": 1.5, "work_function_clean_and_covered_eV": [2.49, 2.54], "d_band_centre_of_the_clean_site_from_the_fermi_level_eV": {"Ti": 1.08}, "structure": {"about": "In Å, from the slab's nearest atom, with z along the outward normal.", "cell_ang": [[10.347, 0.0, 0.0], [-5.174, 8.961, 0.0], [0.0, 0.0, 31.0]], "adsorbate": ["Ru -0.15 -3.17 3.34", "C 0.44 -1.04 3.25", "C 1.05 -1.69 2.15", "C 1.81 -2.86 2.36", "C 2.03 -3.36 3.66", "C 1.47 -2.67 4.76", "C 0.70 -1.50 4.57", "H -0.18 -0.17 3.10", "H 0.87 -1.34 1.14", "H 2.20 -3.39 1.49", "H 2.61 -4.26 3.82", "H 1.59 -3.07 5.76", "H 0.24 -1.01 5.42", "C -1.29 -5.88 4.23", "C -1.08 -6.03 2.72", "C -1.03 -4.67 2.06", "C -2.00 -3.67 2.41", "C -2.20 -3.53 3.81", "C -1.39 -4.41 4.60", "H -2.19 -6.41 4.56", "H -0.45 -6.32 4.78", "H -0.15 -6.57 2.52", "H -1.88 -6.64 2.28", "H -0.71 -4.68 1.02", "H -2.46 -3.01 1.69", "H -2.82 -2.74 4.22", "H -1.37 -4.21 5.67"], "nearest_atoms_of_the_slab": ["H 0.00 0.00 0.00", "H 0.12 -6.20 0.01", "H 0.06 -3.11 0.02", "H 2.70 -4.73 0.01", "H -2.54 -4.65 0.00", "H -2.48 -1.58 0.01", "H 2.76 -1.59 0.01", "H -2.49 -7.60 0.01", "N 0.09 -0.12 -1.00", "N 0.10 -6.11 -1.00", "N 0.09 -3.11 -1.00", "N -2.50 -4.61 -1.01", "N 2.69 -1.62 -1.00", "N 2.68 -4.62 -1.00", "N -2.49 -1.62 -1.00", "H -5.07 -3.14 0.02", "Ti 0.96 -1.61 -2.05", "N -2.49 -7.59 -1.00", "Ti 0.96 -4.61 -2.06", "Ti -1.62 -6.10 -2.07", "H 0.09 -9.09 0.01", "Ti -1.63 -3.11 -2.07", "N -5.08 -3.12 -1.00", "Ti 3.54 -3.12 -2.06"]}}, "as_the_other_functionals_relaxed_it": {"rev-vdW-DF2": {"lattice_longer_by_percent": 0.1, "distance_from_its_H_to_H_ang": 2.01}, "vdW-DF2": {"lattice_longer_by_percent": 2.5, "distance_from_its_H_to_H_ang": 2.11}}, "orbital_levels_from_the_vacuum_eV": {"about": "An empty level within 1.2 eV of the vacuum is left out.", "r²SCAN+rVV10": {"free_adsorbate": {"highest_filled": -4.54}}}, "runs_below": "They are those on the slab with its adsorbate, and any that ran out of memory. The references' had like inputs, and are left out with their warnings. The first steps were stopped after six on purpose, which the DFT code can call a failure.", "run_times": ["relaxations with a learned potential, and not DFT (147 atoms): 45 s on one shared H100.", "search for poses with the learned potential PET-MAD-S 1.6.0 and D3, 2 runs (147 atoms): 1,405 to 2,154 s each on 16 vCPUs (AMD EPYC).", "r²SCAN+rVV10 first steps from several poses in the DFT code, 4 runs (147 atoms): 1,207 to 1,559 s each on 8 vCPUs (AMD EPYC, Intel Xeon).", "r²SCAN+rVV10 relaxation, 4 runs (147 atoms): 153 to 3,014 s each on 8 vCPUs (Intel Xeon).", "r²SCAN+rVV10 single point (147 atoms): 1,465 s on 16 vCPUs (Intel Xeon).", "r²SCAN+rVV10 single point, 3 runs (147 atoms): 674 to 693 s each on 8 vCPUs (AMD EPYC).", "run in the DFT code that needed more memory: 398 s on 8 vCPUs (AMD EPYC).", "rev-vdW-DF2 relaxation (147 atoms): 1,329 s on 8 vCPUs (Intel Xeon).", "rev-vdW-DF2 single point (147 atoms): 128 s on 8 vCPUs (AMD EPYC).", "vdW-DF2 relaxation (147 atoms): 5,215 s on 8 vCPUs (Intel Xeon).", "vdW-DF2 single point (147 atoms): 100 s on 16 vCPUs (Intel Xeon)."]}